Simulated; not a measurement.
{"formula": "CuInHfSe2S", "space_group": "Cmcm", "property": "electric field gradients and quadrupole couplings", "method": {"name": "r²SCAN", "program": "dft", "known_error": "In our tests on 74 crystals, 83 quadrupole couplings of various elements lay typically 10% from the measured ones, and within 25% four times in five, though small ones can be far off."}, "notes": ["The gradients are for atoms at rest. Vzz is the tensor's principal value of largest size. A coupling is the size of eQVzz/h, for the isotope's tabulated quadrupole moment Q (Stone, IAEA, INDC(NDS)-0833, 2021).", "Spin–orbit coupling is left out, which can move the gradients at and beside In and Hf. In our tests it moved some heavy elements' by next to nothing, and Bi's in Bi₂Se₃ by over half.", "The remaining notes are on the crystal's structure and ground state.", "r²SCAN puts Cu's and Ag's filled d levels too high, so such a compound's gap is typically 0.6 to 1.1 eV too narrow, and can close."], "caution": "Some of these results are doubtful; see the notes after them.", "values": {"sites": {"Cu": {"Vzz_1e21_V_per_m2": 1.62, "asymmetry": 0.41, "Vzz_axis": "along c", "isotope": "63Cu", "quadrupole_coupling_size_MHz": 8.61, "highest_NQR_line_MHz": 4.42}, "In": {"Vzz_1e21_V_per_m2": 1.7, "asymmetry": 0.53, "isotope": "115In", "quadrupole_coupling_size_MHz": 31.8, "highest_NQR_line_MHz": 5.18}, "Hf": {"Vzz_1e21_V_per_m2": -5.56, "asymmetry": 0.66, "isotope": "177Hf", "quadrupole_coupling_size_MHz": 453, "highest_NQR_line_MHz": 92.6}, "Se": {"Vzz_1e21_V_per_m2": 7.15, "asymmetry": 0.23}, "S": {"Vzz_1e21_V_per_m2": 1.68, "asymmetry": 0.87, "isotope": "33S", "quadrupole_coupling_size_MHz": 2.82, "highest_NQR_line_MHz": 1.58}}}, "structure": {"cell": {"a": 3.787, "b": 14.353, "c": 9.839}, "sites": [["Cu", "4c", 0, 0.4644, 0.25], ["In", "4c", 0, 0.7316, 0.25], ["Hf", "4a", 0, 0, 0], ["Se", "8f", 0, 0.3706, 0.0474], ["S", "4c", 0, 0.0574, 0.25]], "relaxed_in": "r²SCAN", "starting_structure": "a calculated one from the Open Quantum Materials Database"}, "ground_state": {"method": "r²SCAN", "program": "dft", "energy_above_hull_meV_per_atom": 71, "magnetic_order": "none"}, "notes_on_the_results": {"notes": ["By Löwdin's projections, Cu's d orbitals hold 9.74 electrons, and dxy + dx²−y² − (dxz + dyz)/2 − dz² is +0.05, with z along the axis of Vzz. These counts move charge from anions to cations, so they compare only between sites with like neighbours, and to about 0.03 electron. A positive imbalance makes Vzz more positive, but uneven p orbitals, which aren't counted, often outweigh it.", "Where the asymmetry is near 1, Vzz's sign and axis say little."]}, "run_times": {"this_property": ["r²SCAN single point with electric field gradients (12 atoms, 144 k-points): 25 s on 4 vCPUs (AMD EPYC).", "r²SCAN single point (12 atoms, 144 k-points): 33 s on 4 vCPUs (AMD EPYC).", "Together these used 3.9 vCPU-minutes."]}}